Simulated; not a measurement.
{"formula": "CeAuSb", "space_group": "P6_3/mmc", "property": "magnetic ground state among collinear orders", "method": {"name": "r²SCAN+rVV10", "program": "dft", "known_error": "On compounds of Ce, Yb and the actinides in our tests, it told rightly whether a magnet has a net moment or is an antiferromagnet in 29 of 41, and gave moments to 30 of 43 that have no magnetic order."}, "notes": ["The moments are spins alone, and a site's is that within a sphere whose radius is about 0.4 of its atom's shortest bond.", "A label such as Ce1 counts that element's sites, in the structure's order.", "The values with spin–orbit coupling rest on a further run, with no atom moved and the spins started along c. All the others leave it out. A small change in Ce's spin doesn't show that the coupling matters little.", "r²SCAN leaves the 4f electron of trivalent Ce at the Fermi level, which can make an insulator a metal. A partly filled 4f shell has several states in r²SCAN, and a calculation can end in one that is up to 0.1 eV per atom above the lowest.", "r²SCAN+rVV10 can give a metal moments that are too large, or that the real one lacks, and can choose the wrong order.", "The moment on Ce is the spin alone, without the orbital moment, which opposes the spin and is usually larger."], "caution": "Some of these results are doubtful; see the notes after them.", "values": {"magnetic_order": "antiferromagnetic", "kind_of_order_is_decided_in_this_method": false, "net_moment_μB_per_formula_unit": 0.0, "site_moments_μB": {"Ce1": [1.08, -1.08], "Ce2": [0.98, -0.98]}, "with_spin_orbit": {"sizes_of_spin_moments_μB": {"Ce": {"from": 0.96, "to": 1.08}}}, "without_it_on_the_same_k_points": {"sizes_of_spin_moments_μB": {"Ce": {"from": 0.97, "to": 1.09}}}, "list_of_orders_from_another_structure_or_filling": [{"order": "the ground state's order (spins opposed in half of the Ce1–Ce2 pairs at 4.17 Å and 2/3 of the Ce1–Ce1 pairs at 4.63 Å)", "energy_meV_per_magnetic_atom": -135}, {"order": "spins opposed in none of the Ce1–Ce2 pairs at 4.17 Å and 2/3 of the Ce1–Ce1 pairs at 4.63 Å", "energy_meV_per_magnetic_atom": -100}, {"order": "spins opposed in half of the Ce1–Ce2 pairs at 4.17 Å and none of the Ce1–Ce1 pairs at 4.63 Å", "energy_meV_per_magnetic_atom": -93}, {"order": "spins opposed in all of the Ce1–Ce2 pairs at 4.17 Å and none of the Ce1–Ce1 pairs at 4.63 Å", "energy_meV_per_magnetic_atom": -92}, {"order": "parallel spins", "energy_meV_per_magnetic_atom": 0}]}, "structure": {"cell": {"a": 4.631, "c": 16.825}, "sites": [["Ce", "2a", 0, 0, 0], ["Ce", "2b", 0, 0, 0.25], ["Au", "4f", "1/3", "2/3", 0.1621], ["Sb", "4f", "1/3", "2/3", 0.6109]], "relaxed_in": "r²SCAN+rVV10", "starting_structure": "a measured one from the Crystallography Open Database"}, "ground_state": {"method": "r²SCAN+rVV10", "program": "dft", "energy_above_hull_meV_per_atom": 0}, "notes_on_the_results": {"notes": ["By their coarse meshes of k-points, the list's energies can be several meV off.", "Learned potentials relaxed some other structures of this formula and put them higher, and DFT didn't calculate them, so one may still be lower.", "The magnetic order is undecided, since the lowest states are too close to rank with confidence. One of them has a net moment of 1.0 μB per formula unit, and the values are for another. Spins are opposed in half of the Ce1–Ce2 pairs at 4.21 Å and in 2/3 of the Ce1–Ce1 pairs at 4.63 Å. The spins form (102) layers 1.8 Å apart, two up and two down.", "This is the lowest state found from seven collinear starts. The list's distances and energies, per Ce, are from rougher runs with fewer k-points, on the structure to which parallel spins first relaxed. With the two compared states relaxed and with the full k-points, this state lies 0.3 meV per Ce below parallel spins. The list leaves out further states, from −92 up.", "Parallel spins gain 174 meV per Ce by a distortion that changes the crystal's symmetry, to which an opposed order led, and the comparison allows for that. Much of that gain may come from another filling of the f orbitals, and not from the atoms' moves.", "The list is from before parallel spins gained 174 meV per Ce, so its differences hold much of that gain, and aren't couplings of the spins.", "The ground state's bands, in r²SCAN+rVV10, touch or overlap only slightly, and that functional can close a real gap."]}}